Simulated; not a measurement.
{"property": "capture of carriers at a defect's level", "host": "wurtzite GaN", "formula": "GaN", "space_group": "P6_3mc", "defect": "S on a site of N next to Sn on a site of Ga", "symbol": "S_N–Sn_Ga", "level": "(+2/+1)", "method": "Every value is calculated by DFT, and not measured, in our plane-wave PAW DFT code. Each is under its method's name: the screened hybrid HSE06; DD-r²SCAN, which is r²SCAN with a share of 1/ε∞ = 0.184 of unscreened exact exchange; the middle-range hybrid HISS; or plain r²SCAN, whose gap is too narrow. The cell has 156 sites, on r²SCAN's lattice, with one mean-value k-point and smooth cutoffs centred on 480 eV (HSE06 and HISS) and 510 eV (DD-r²SCAN and r²SCAN). Each charge's start came from a search of many sites, shapes and spins in r²SCAN and HSE06, on an earlier build. HSE06 relaxed those starts. To find two states that a downhill path joins, one charge's structure is then given the other charge and relaxed. Each method relaxed both states at those spins, and followed each along the line through the minima, with closed shells kept unpolarised. Lower electronic states were searched for at both minima's structures, and not at the other points. The points take a looser SCF tolerance than the default, which moved a test's energy by under 0.2 meV. Where the carrier leaves its orbital on the defect, the difference of the two curves is extended as a straight line. Levels have Kumagai and Oba's correction (Phys. Rev. B 89, 195205), and count from that method's own band edges. The ions beyond the cell are added, as a second vibration that a point charge displaces, to the relaxation energies, Huang–Rhys factors, light, barriers and cross-sections. Cross-sections follow Alkauskas, Yan and Van de Walle (Phys. Rev. B 90, 075202), on each method's anharmonic curves. All take HSE06's electron–phonon coupling with the bands within 26 meV of the edge, uncorrected for the cell's charge, and a point charge's Sommerfeld factor at HSE06's harmonic mean mass. That analysis is by our own code. There is no spin–orbit coupling, dispersion term, vibrational entropy or narrowing of the gap by vibrations.", "lab_check": {"result": "This kind missed most of the marks that were set before it was compared with measurements. Only its levels passed. The figures are HSE06's, mostly for Si, Ge and GaN, and no gate oxide or silicon nitride was checked.", "levels": "Passed in HSE06 and DD-r²SCAN, and missed in the other two. 55 of 57 were found, and missed by 0.13 eV on average (10% of the gap), and by up to 0.67. DD-r²SCAN's missed by 0.13, HISS's by 0.18 and r²SCAN's by 0.28. Differences within a host missed by 0.14 eV, which is 90% of their mean size, though those over 0.2 eV had the right sign in 93% of pairs. The only three in oxides (Ga₂O₃ and ZnO) were all about 0.4 eV too shallow (34 to 71% of their depth). HSE06's gaps of GaN and AlN are 8% too narrow, and the other hybrids' 5 to 16% too wide. Oxides' gaps may be further off.", "relaxation_energies": "Missed. 20 were too large by 0.17 eV on average (53% of the measured mean), as an offset and not a factor, and the other hybrids' were larger still. In GaN about 0.07 eV of that comes from how the measured ones are defined. Changes within a host were good to 28%, and those over 0.1 eV had the right sign in 96% of pairs. Ten phonon energies were 37% too low, largely as they leave out the ions beyond the cell.", "light": "Missed. All 16 energies were too low, by 0.45 eV on average (17%; DD-r²SCAN's missed by 12% and HISS's by 11%) and by up to 1.3 in ZnO, though changes over 0.2 eV within a host all had the right sign. Ten widths in GaN were within 11% on average, but their order was unreliable.", "cross_sections": "Missed badly. 30 of 44 got a value. The 16 that release under three times their relaxation energy were off by a median factor of 10, and by up to 10⁵. The other 14 were off by a median factor of about 6,000, and by up to 10¹⁰ or more, nearly all too low, as were all 7 at attractive centres.", "barriers": "Missed. The cross-sections' own had a value for only 11, which missed by 0.02 eV on average, or as much as their size. Of the 16 classical barriers on the curves, 8 were under 0.1 eV, and the rest were 0.12 to 2.3 eV. So a high barrier or a small cross-section here doesn't show that the real capture is slow."}, "known_error": "A random sample, of 69 levels of 25 defects, was repeated in HSE06 in a cell about twice as large, at one k-point. In gaps over 2 eV the levels moved by 0.3% of the gap on average, the relaxation energies by 1.5% of their mean and the barriers by 5% of theirs. In narrower gaps those were 1.3%, 7% and 27%, the last mostly in a few cases. Cross-sections typically moved under twofold, but at worst by over 10⁵ (in Ge). By the later, fuller set of those repeats, about one in nine distances between the minima, and one in seven Huang–Rhys factors, moved by 10% or more. Searching 26 crossings in all coordinates changed their barriers by about 20% of their mean, and lowered 5 by over 0.1 eV. In a small cell, VASP's HSE06 repeated 172 sums of the two relaxation energies to 0.3% of their mean in the wider gaps, and to 0.5% in the narrower. In one more it ended in another electronic state, and was 55% higher. A barrier that rests on an extended curve is rough. Searching 61 defects again, with three times the random moves, found a lower state at 7 of their 183 stable charges (4%).", "definitions": "Q is the mass-weighted distance along the straight line from the higher charge's minimum (x = 0) to the lower's (x = 1). A charge's relaxation energy is its energy at the other's structure above its own minimum. Its phonon energy is from the cell's curvature along Q about that minimum, and its Huang–Rhys factor counts the phonons in its relaxation. A barrier on the curves is the least classical energy at which the two states meet, with the carrier at its band's edge. Tunnelling or a crossing off the line can make a real activation energy far lower, and a repulsive centre's field adds to it. Marcus's is (released − λ)²/4λ, for the mean relaxation energy λ, where the two are within twofold. A capture is inverted if it releases more than the final charge's relaxation energy. Light's energies are vertical ones, between the level and that band's edge. They're given where they lie in the gap and both charges keep the carrier on the defect, and don't show that it glows. A width is at half height, for a Gaussian. It takes one vibration along the line for all those in the cell, and so is narrower than they would give wherever soft and stiff ones both take part. A cross-section is for direct capture by many phonons alone, into one final structure, and is the coefficient over √(3kT/m), with the density-of-states mass. It leaves out capture through excited or hydrogen-like states, other vibrations, Auger capture and light, so a real one can be far larger. The carrier is taken to be in its band, though many oxides trap holes by themselves. A host's atom between the sites, with an empty site beside it, has sometimes just swung aside by about 1 Å, with its bonds whole. A small v is a vacancy.", "notes_with_values_in_HSE06_unless_they_name_another_method": ["Some of these results are doubtful; see the notes after them."], "band_gap_eV": {"HSE06": 3.21, "DD-r²SCAN": 3.69, "HISS": 4.06, "r²SCAN": 2.36}, "level_above_valence_band_eV": {"HSE06": 2.98, "DD-r²SCAN": 3.2, "HISS": 3.5, "r²SCAN": 2.34}, "distance_between_the_minima_u½Å": {"HSE06": 3.25, "DD-r²SCAN": 3.26, "HISS": 3.34, "r²SCAN": 3.07}, "longest_move_of_an_atom_Å": {"HSE06": 0.25, "DD-r²SCAN": 0.25, "HISS": 0.26, "r²SCAN": 0.24}, "part_of_each_relaxation_energy_from_ions_beyond_the_cell_eV": 0.14, "states": [{"charge": 2, "net_spin_μB": 0, "structure_in_HSE06": "One S lies on a 4-fold site of N, with 3 Ga at 2.27 to 2.30 Å and 1 Sn at 2.35 Å. One Sn lies on a 4-fold site of Ga, with 3 N at 2.01 to 2.02 Å and 1 S at 2.35 Å. Those two atoms are 2.35 Å apart.", "relaxation_energy_eV": {"HSE06": 0.88, "DD-r²SCAN": 0.93, "HISS": 1.03, "r²SCAN": 0.78}, "phonon_energy_meV": {"HSE06": 24, "DD-r²SCAN": 25, "HISS": 26, "r²SCAN": 24}, "Huang_Rhys_factor": {"HSE06": 32.0, "DD-r²SCAN": 33.0, "HISS": 36.0, "r²SCAN": 28.0}}, {"charge": 1, "net_spin_μB": 1, "structure_in_HSE06": "One S lies on a 4-fold site of N, with 3 Ga at 2.27 to 2.29 Å and 1 Sn at 2.44 Å. One Sn lies 0.52 Å from a 4-fold site of Ga, with 3 N at 2.08 to 2.09 Å and 1 S at 2.44 Å. Those two atoms are 2.44 Å apart.", "relaxation_is_a_rough_one_from_an_extended_curve_in": "HSE06, DD-r²SCAN, HISS and r²SCAN", "relaxation_energy_eV": {"HSE06": 0.67, "DD-r²SCAN": 0.8, "HISS": 0.97, "r²SCAN": 0.68}, "phonon_energy_meV": {"HSE06": 24, "DD-r²SCAN": 26, "HISS": 27, "r²SCAN": 21}, "Huang_Rhys_factor": {"HSE06": 24.0, "DD-r²SCAN": 27.0, "HISS": 32.0, "r²SCAN": 26.0}}], "electron_capture": {"reaction": "S_N–Sn_Ga(+2) + e⁻ → S_N–Sn_Ga(+1)", "centre": "attractive", "energy_released_eV": {"HSE06": 0.23, "DD-r²SCAN": 0.5, "HISS": 0.55, "r²SCAN": 0.03}, "barrier_rests_on_an_extended_curve_in": "HSE06, DD-r²SCAN, HISS and r²SCAN", "barrier_on_the_curves_eV": {"HSE06": 0.08, "DD-r²SCAN": 0.03, "HISS": 0.05}, "Marcus's_barrier_eV": {"HSE06": 0.1, "DD-r²SCAN": 0.04, "HISS": 0.05, "r²SCAN": 0.17}, "absorbed_light_that_frees_the_carrier_eV": {"HSE06": 1.11, "DD-r²SCAN": 1.43, "HISS": 1.58, "r²SCAN": 0.81}, "doubts_on_the_cross_section": "A value over 2.1e-13 cm² passes what s-wave scattering allows at 300 K, so it only shows that the capture is very fast.", "direct_multiphonon_cross_section_at_300_K_cm²": {"HSE06": 3.7e-13, "DD-r²SCAN": 2.6e-12, "HISS": 1.3e-12, "r²SCAN": 1e-14}, "its_range_among_the_hybrids_in_decades": 0.8, "in_HSE06": {"coupling_eV_per_u½Å": 0.23, "coupling_taken_at": "S_N–Sn_Ga(+1)", "Sommerfeld_factor_at_300_K": 15.0, "coefficient_at_300_K_cm³_per_s": 9.6e-06, "cross_section_cm²": {"150 K": 1.8e-13, "450 K": 4.5e-13}, "its_activation_energy_near_300_K_eV": 0.02}}, "hole_capture": {"reaction": "S_N–Sn_Ga(+1) + h⁺ → S_N–Sn_Ga(+2)", "centre": "repulsive", "energy_released_eV": {"HSE06": 2.98, "DD-r²SCAN": 3.2, "HISS": 3.5, "r²SCAN": 2.34}, "Marcus's_barrier_eV": {"HSE06": 1.57, "DD-r²SCAN": 1.56, "HISS": 1.58, "r²SCAN": 0.89}, "emitted_light_eV": {"HSE06": 2.1, "DD-r²SCAN": 2.26, "HISS": 2.48, "r²SCAN": 1.56}, "its_width_at_0_K_eV": {"HSE06": 0.42, "DD-r²SCAN": 0.42, "HISS": 0.44, "r²SCAN": 0.41}, "doubts_on_the_cross_section": "In HSE06 the capture releases over three times its relaxation energy, where one vibration gives far too little, and other routes usually take over.", "direct_multiphonon_cross_section_at_300_K_cm²": {"HSE06": "under 1e-24", "DD-r²SCAN": "under 1e-24", "HISS": "under 1e-24", "r²SCAN": "under 1e-24"}, "in_HSE06": {"coupling_eV_per_u½Å": 0.0084, "coupling_taken_at": "S_N–Sn_Ga(+1)", "Sommerfeld_factor_at_300_K": 0.0056}}, "agreement_between_methods": {"the_level_lies": {"in the gap's upper half": "HSE06, DD-r²SCAN, HISS and r²SCAN"}, "the_lower_barrier_on_the_curves_is": {"the electron's": "HSE06, DD-r²SCAN, HISS and r²SCAN"}, "the_electron's_capture_is": {"not inverted": "HSE06, DD-r²SCAN, HISS and r²SCAN"}, "the_hole's_capture_is": {"inverted": "HSE06, DD-r²SCAN, HISS and r²SCAN"}, "range_of_λ_among_the_hybrids_as_percent_of_its_mean": 25}, "atoms_in_HSE06": {"orbital_that_takes_the_carrier": "By Löwdin's projections at x = 0.5 and one k-point, which can make like atoms differ, it has 21% on Sn1 (mostly s), 10% on N1 (mostly p), 10% on N2 (mostly p) and 9% on N3 (mostly p), and 15% on the half of the atoms that is furthest from the defect.", "bonds_and_near_distances_that_change_most_Å_from_+2_to_+1": ["S1–Sn1 2.348 → 2.439", "N1–Sn1 2.009 → 2.083", "N2–Sn1 2.010 → 2.083", "N3–Sn1 2.017 → 2.087", "Ga5–N3 1.978 → 1.922", "Ga4–N1 1.984 → 1.933"], "columns": "atom | place at x = 0, in Å from the defect's middle | move to x = 1, in Å | moments at x = 0 and 1, in μB | Bader charges likewise", "nearest_atoms": ["S1 | -0.96 0.55 -0.39 | 0.13 -0.08 0.06 | 0.00 -0.01 | -1.03 -1.06", "Sn1 | 0.96 -0.55 0.39 | 0.21 -0.12 0.08 | 0.00 0.27 | 2.00 1.61", "N1 | 2.46 0.54 -0.36 | 0.05 0.09 -0.07 | 0.00 0.13 | -1.64 -1.65", "N2 | 0.76 -2.40 -0.36 | -0.06 -0.08 -0.07 | 0.00 0.13 | -1.64 -1.65", "N3 | 0.76 -0.44 2.40 | -0.05 0.03 0.10 | 0.00 0.11 | -1.65 -1.65", "Ga1 | -0.85 2.66 0.43 | 0.01 -0.05 -0.01 | 0.00 0.00 | 1.63 1.63", "Ga2 | -2.74 -0.59 0.43 | 0.05 0.02 -0.01 | 0.00 0.00 | 1.63 1.63", "Ga3 | -0.85 0.49 -2.69 | 0.01 -0.01 0.06 | 0.00 0.00 | 1.65 1.64", "Ga4 | 2.37 0.51 -2.34 | 0.00 0.01 -0.01 | 0.00 0.01 | 1.70 1.70", "Ga5 | -0.89 0.51 2.93 | -0.02 0.01 0.02 | 0.00 0.01 | 1.71 1.70"]}, "curves_in_HSE06": {"columns": "x | Q in u½Å | the cell's energy in eV above its own minimum, of S_N–Sn_Ga(+2) | of S_N–Sn_Ga(+1). Brackets mark a point that the curve leaves out, as one charge's electrons are changing their state there or before it, and a dash one that wasn't obtained.", "points": ["-1.92 | -6.26 | 2.604 | (2.945)", "-1.41 | -4.58 | 1.398 | (1.753)", "-0.91 | -2.97 | 0.596 | (0.956)", "-0.44 | -1.42 | 0.137 | (0.487)", "0.00 | 0.00 | 0.000 | (0.290)", "0.25 | 0.81 | 0.046 | (0.227)", "0.50 | 1.63 | 0.184 | 0.137", "0.75 | 2.44 | 0.414 | 0.041", "1.00 | 3.25 | 0.737 | 0.000", "1.48 | 4.81 | 1.605 | 0.184", "1.85 | 6.03 | 2.507 | 0.609", "2.28 | 7.42 | 3.750 | 1.397", "2.74 | 8.92 | 5.325 | 2.590"]}, "host_crystal": {"primitive_cell_Å": ["3.1839 0.0000 0.0000", "-1.5920 2.7574 0.0000", "0.0000 0.0000 5.1846"], "supercell_matrix": [[3, -1, 1], [-2, -3, 2], [1, -2, -2]], "nearest_image_Å": 12.6, "means_over_directions_in_r²SCAN": {"optical_permittivity": 5.43, "static_permittivity": 9.95, "mean_longitudinal_optical_phonon_meV": 91}, "masses_of_one_band_and_valley_in_HSE06": {"electron": {"density_of_states": 0.2, "harmonic_mean": 0.2}, "hole": {"density_of_states": 1.4, "harmonic_mean": 0.51}}}, "notes_on_the_results": {"notes_with_values_in_HSE06_unless_they_name_another_method": ["This S_N–Sn_Ga(+2) lies 0.07 eV above the lowest that was found at that charge, and so is metastable. The level between the two charges' lowest states is at 3.06 eV from the valence band's edge.", "In the search for starts this pair at +2 and +1 lay above its separated parts at every Fermi level, so there it isn't bound, and would last only while they can't move."]}, "run_times": ["HSE06 relaxation and search for lower electronic states in our DFT code, 4 runs (156 atoms): 22 to 26 s each on one H100.", "HSE06 in our DFT code: both charges' relaxations, the points of both curves, and the searches for lower electronic states (156 atoms): 176 s on one H100.", "HSE06 relaxation of the perfect supercell, and band edges in the primitive cell, in our DFT code (156 atoms): 19 s on one H200.", "HSE06 electron–phonon couplings with the band edges in our DFT code (156 atoms): 104 s on one H100.", "DD-r²SCAN in our DFT code: both charges' relaxations, the points of both curves, and the searches for lower electronic states (156 atoms): 194 s on one H100.", "DD-r²SCAN relaxation of the perfect supercell, and band edges in the primitive cell, in our DFT code (156 atoms): 17 s on one H200.", "HISS in our DFT code: both charges' relaxations, the points of both curves, and the searches for lower electronic states (156 atoms): 306 s on one H100.", "HISS relaxation of the perfect supercell, and band edges in the primitive cell, in our DFT code (156 atoms): 28 s on one H200.", "r²SCAN in our DFT code: both charges' relaxations, the points of both curves, and the searches for lower electronic states (156 atoms): 855 s on 32 vCPUs (AMD EPYC 9755).", "r²SCAN relaxation of the perfect supercell, and band edges in the primitive cell, in our DFT code (156 atoms): 12 s on one H200."]}